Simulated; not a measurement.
{"formula": "Zr9VO20", "space_group": "P1", "property": "band gap and magnetic moments under pressure", "method": {"name": "r²SCAN+U (U = 1 eV on V), from cells of slightly less and more volume with the shape and atoms relaxed, at 0 K", "program": "dft", "known_error": "In our tests of r²SCAN on nine mostly stiff crystals without moments, the gap's dE/d ln V was on average 1.0 eV from the measured one and its dE/dP 7 meV per GPa, though a soft crystal's error per GPa can be many times that, and those tests say nothing of a magnet's slopes."}, "notes": ["The remaining notes are on the crystal's structure and ground state.", "r²SCAN+U can choose the wrong magnetic order, or give one to a crystal that really has none.", "A U can give moments to a compound with one d electron that really has none, as it does the metal SrVO₃, and VO₂, whose ions really pair."], "caution": "Some of these results are doubtful; see the notes after them.", "values": {"gap_slope_with_pressure_meV_per_GPa": null, "gap_slope_with_log_volume_eV": null, "least_direct_gap_slope_with_log_volume_eV": null, "log_moment_slope_with_log_volume": null, "hydrostatic_bulk_modulus_GPa": 126}, "structure": {"cell": {"a": 6.427, "b": 6.939, "c": 8.3, "alpha": 80.92, "beta": 84.92, "gamma": 72.43}, "sites": [["Zr", "1a", 0, 0, 0], ["Zr", "1a", 0.0318, 0.4813, 0.9491], ["Zr", "1a", 0.2327, 0.2732, 0.5598], ["Zr", "1a", 0.3909, 0.594, 0.2152], ["Zr", "1a", 0.4432, 0.0791, 0.1481], ["Zr", "1a", 0.5786, 0.4105, 0.8057], ["Zr", "1a", 0.616, 0.8955, 0.7501], ["Zr", "1a", 0.7966, 0.1853, 0.4125], ["Zr", "1a", 0.8362, 0.6796, 0.3468], ["V", "1a", 0.1647, 0.7742, 0.6116], ["O", "1a", 0.0112, 0.8168, 0.8068], ["O", "1a", 0.0296, 0.6595, 0.1347], ["O", "1a", 0.1173, 0.0344, 0.4837], ["O", "1a", 0.1146, 0.2124, 0.1082], ["O", "1a", 0.1905, 0.6266, 0.431], ["O", "1a", 0.2198, 0.4663, 0.7364], ["O", "1a", 0.3006, 0.051, 0.7471], ["O", "1a", 0.3212, 0.8562, 0.054], ["O", "1a", 0.4003, 0.4161, 0.0213], ["O", "1a", 0.42, 0.2582, 0.34], ["O", "1a", 0.4631, 0.692, 0.6561], ["O", "1a", 0.5148, 0.8125, 0.3076], ["O", "1a", 0.596, 0.2236, 0.6202], ["O", "1a", 0.6412, 0.0562, 0.9395], ["O", "1a", 0.7165, 0.4556, 0.2483], ["O", "1a", 0.7084, 0.6231, 0.8981], ["O", "1a", 0.8078, 0.0145, 0.2203], ["O", "1a", 0.8095, 0.8597, 0.5361], ["O", "1a", 0.9042, 0.2719, 0.8514], ["O", "1a", 0.9103, 0.41, 0.5064]], "relaxed_in": "r²SCAN+U (U = 1 eV on V)", "starting_structure": "a calculated one from the Alexandria database"}, "ground_state": {"method": "r²SCAN+U", "program": "dft", "energy_above_hull_meV_per_atom": 48, "band_gap_eV": 1.51, "magnetic_order": "ferromagnetic", "kind_of_order_is_decided_in_this_method": false}, "notes_on_the_results": {"notes": ["With 2% less and more volume (steps of 0.02 in ln V), and the shape and atoms relaxed, in the same magnetic order, the pressure changes by +2.19 and −2.87 GPa, which is a bulk modulus of 126 GPa. Each 1% of volume changes a by 0.47%, b by −0.09% and c by 0.45%, and the angles too.", "The r²SCAN+U gap changes by −8 meV when squeezed and by +17 meV when stretched. Those make no single slope. The squeezed side alone gives a dE/d ln V of 0.40 eV and the stretched side 0.84, and neither counts as a result.", "The least direct gap is given no slope, since the cell folds the bands of a smaller one.", "The moments are too weak for a slope, at 0.041 μB per atom. From the squeezed cell to the stretched one, the integral of the spin density's size is 0.041, 0.041 and 0.042 μB per atom.", "The remaining notes are on the crystal's structure and ground state.", "The magnetic order is undecided, since the lowest states are too close to rank with confidence."]}, "run_times": {"this_property": ["r²SCAN+U relaxation in a fixed cell, 11 runs (30 atoms, 120 k-points, spin-polarised): from 3.3 min (3 steps) to 6.9 min (6 steps) on 16 vCPUs (AMD EPYC), summing to 60 min.", "r²SCAN+U single point with band energies, 3 runs (30 atoms, 120 k-points, spin-polarised): from 2.1 min (bands at 74 k-points) to 2.2 min (bands at 68 k-points) on 16 vCPUs (AMD EPYC), summing to 6.5 min.", "Together these used 18 vCPU-hours."]}}